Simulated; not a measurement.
{"formula": "KIrV2O8", "space_group": "C2/m", "property": "plasma frequency and Fermi velocity", "method": {"name": "r²SCAN", "program": "The DFT code and BoltzTraP2 26.3.1", "known_error": "In our tests on 28 metals, its plasma frequencies missed the measured ones by 13% in the median and were mostly too high, most of all in the magnets Fe and FeSn, at 1.7 and 2.6 times the measured."}, "notes": ["BoltzTraP2 interpolated the bands from 814 irreducible k-points. The sums over the Fermi surface are at 300 K, without spin–orbit coupling. The plasma frequency is Drude's, unscreened. All electrons are taken to have one mean free path λ, which isn't calculated. Correlations that make electrons heavier are left out.", "These are the figures of the magnetic order that is given, and can change much with that order.", "The remaining notes are on the crystal's structure and ground state.", "Without a U, r²SCAN can turn an insulating oxide or halide with moments into a metal.", "The magnetic orders were compared without spin–orbit coupling, which is strong on Ir, and can change which is lowest.", "r²SCAN can give a metal moments that are too large, or that the real one lacks, and can choose the wrong order."], "caution": "Some of these results are doubtful; see the notes after them.", "structure": {"cell": {"a": 8.755, "b": 5.616, "c": 7.655, "beta": 93.62}, "sites": [["K", "2a", 0, 0, 0], ["Ir", "2c", 0, 0, 0.5], ["V", "4i", 0.369, 0, 0.7045], ["O", "4i", 0.2195, 0, 0.5494], ["O", "4i", 0.3128, 0, 0.9011], ["O", "8j", 0.0214, 0.2387, 0.3231]], "relaxed_in": "r²SCAN", "starting_structure": "a calculated one from the Alexandria database"}, "values": {"plasma_frequency_eV": 1.07, "rms_fermi_velocity_1e5_m_per_s": 2.07, "resistivity_times_mean_free_path_1e-16_ohm_m2": 92.4, "lowest_plasma_frequency_eV": 0.11, "highest_plasma_frequency_eV": 1.33, "resistivity_times_mean_free_path_along_best_axis_1e-16_ohm_m2": 59.2, "resistivity_times_mean_free_path_along_worst_axis_1e-16_ohm_m2": null, "spin_polarisation_of_current_percent": -100}, "ground_state": {"method": "r²SCAN", "program": "dft", "energy_above_hull_meV_per_atom": 47, "magnetic_order": "ferromagnetic", "kind_of_order_is_decided_in_this_method": false}, "notes_on_the_results": {"notes": ["The plasma frequency is 1.33 eV along a, 1.28 along b and 0.11 normal to the ab plane, with a root mean square of 1.07.", "The resistivity times λ is 59.2 × 10⁻¹⁶ Ω m² along a, 65.1 along b and 5100 normal to the ab plane, with a harmonic mean of 92.4. A product of over 999 isn't given as a value, since it is only rough, and the k-mesh's noise can make it far too low.", "The mean plasma frequency is 0.00 eV for the majority spin and 1.07 eV for the minority spin, which add in squares. In these sums the two spins have 0.00 and 0.16 states per eV and atom. With one relaxation time, the current's spin polarisation is 100%, in favour of the minority spin.", "A plasma frequency under 0.2 eV may be mostly the k-mesh's noise.", "The remaining notes are on the crystal's structure and ground state.", "The magnetic order is undecided, since the lowest states are too close to rank with confidence."]}, "run_times": {"this_property": ["r²SCAN single point with band energies, 5 runs (12 atoms, 480 k-points, spin-polarised): from 15 s (bands at 115 k-points) to 22 s (bands at 814 k-points) on 16 vCPUs (AMD EPYC), summing to 89 s.", "BoltzTraP2, band interpolation and Boltzmann transport, 3 runs (12 atoms, 4 bands): from 2 s (115 irreducible k-points) to 7 s (814 irreducible k-points) on 4 vCPUs (AMD EPYC), summing to 12 s.", "Together these used 25 vCPU-minutes."]}}